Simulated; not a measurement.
{"formula": "Li3Sr3La5O12", "space_group": "Pm", "property": "Bader charges", "method": {"name": "r²SCAN, with Bader's analysis of the density", "program": "our DFT code", "known_error": "In our tests on over 100 crystals, our DFT code's and VASP's mean charges of an element differed by 0.01 e in the median, and by about 0.3 e at most, in perchlorates, where our DFT code's match a calculation with all the electrons."}, "notes": ["Sites are numbered by element in the order of the structure's list, and are given only where an element's atoms differ by 0.05 e or more.", "A Bader charge is not an oxidation state: in a salt it's usually smaller, and in an alloy it also counts how the atoms share the space.", "Our own script averages the atoms' charges, and gives any maximum of the density on a bond between two like atoms of a non-metal or metalloid to those atoms.", "The remaining notes are on the crystal's structure and ground state.", "The gap in r²SCAN is typically 20 to 30% too narrow, by our tests."], "values": {"mean_charges_e": {"Li": 0.87, "Sr": 1.56, "La": 2.05, "O": -1.46}, "charges_of_unlike_sites_e": {"O1": -1.39, "O2": -1.47, "O3": -1.47, "O4": -1.49, "O5": -1.45, "O6": -1.46, "O7": -1.5, "O8": -1.45, "O9": -1.4, "O10": -1.48, "O11": -1.52, "O12": -1.44}, "mean_basin_volumes_Å3": {"Li": 2.9, "Sr": 16.6, "La": 18.4, "O": 15.2}}, "structure": {"cell": {"a": 6.885, "b": 3.571, "c": 13.528, "beta": 90.25}, "sites": [["Li", "1a", 0, 0, 0], ["Li", "1a", 0.493, 0, 0.2325], ["Li", "1b", 0.7472, 0.5, 0.5042], ["Sr", "1a", 0.0434, 0, 0.598], ["Sr", "1a", 0.5226, 0, 0.6489], ["Sr", "1b", 0.2064, 0.5, 0.1496], ["La", "1a", 0.3601, 0, 0.8963], ["La", "1a", 0.8732, 0, 0.3279], ["La", "1b", 0.3629, 0.5, 0.4091], ["La", "1b", 0.7031, 0.5, 0.0797], ["La", "1b", 0.8705, 0.5, 0.822], ["O", "1a", 0.0836, 0, 0.7824], ["O", "1a", 0.246, 0, 0.2981], ["O", "1a", 0.4459, 0, 0.0907], ["O", "1a", 0.6131, 0, 0.4573], ["O", "1a", 0.7473, 0, 0.9439], ["O", "1a", 0.9262, 0, 0.1419], ["O", "1b", 0.1218, 0.5, 0.9701], ["O", "1b", 0.3097, 0.5, 0.5758], ["O", "1b", 0.5013, 0.5, 0.8088], ["O", "1b", 0.6271, 0.5, 0.2585], ["O", "1b", 0.7991, 0.5, 0.6434], ["O", "1b", 0.9842, 0.5, 0.4282]], "relaxed_in": "r²SCAN", "starting_structure": "a calculated one from the Alexandria database"}, "ground_state": {"method": "r²SCAN", "program": "our DFT code", "energy_above_hull_meV_per_atom": 25, "magnetic_order": "none"}, "run_times": {"this_property": ["Our DFT code, r²SCAN single point with Bader charges (23 atoms, 112 k-points): 27 s on 16 vCPUs (Intel Xeon)."]}}